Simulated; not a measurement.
{"material": "amorphous Ge₀.₉Zn₀.₁O₁.₉ on GaN", "family": "amorphous insulators on GaN and silicon carbide", "design": {"channel": "GaN", "host": "Ge", "guest": "Zn", "share": 0.1, "nitrogen": 0}, "what": "one periodic stack of amorphous Ge₀.₉Zn₀.₁O₁.₉ and GaN(0001), with two interfaces", "formula": "Ga120Zn4Ge37H18N120O87", "method": "Quenched from the melt with the learned potential PET-MAD, and partly relaxed in r²SCAN with the channel's inner planes held. The barriers use this stack's line-up, HSE06 edges for the channel, and dielectric-dependent PBE0 edges for the vibrating glass. The channel is two mirrored halves, whose backs are capped with hydrogen and face each other across a gap.", "check_against_measurements": {"summary": "Barriers for holes were compared with 18 photoemission values from three groups, mostly of simple oxides on GaN. A change of insulator within one group's values was 0.63 eV off, against 1.03 eV for predicting no change, but among the metal oxides alone it was hardly better than predicting no change. Barriers for electrons failed the same check (1.6 eV off, no better than no change), and oxynitrides, the interface's own dipole and the other properties are unchecked.", "properties": {"barrier for holes": {"bar": "missed, with an error in a change of 0.63 eV, where 0.5 was allowed and predicting no change gives 1.03", "least_change_taken_as_resolved": "0.65 eV"}}, "failed": {"barrier for electrons": "an error in a change of 1.63 eV, against a bar of 0.50 and 1.60 for predicting no change"}}, "known_limit": "Against 12 measured cases on GaN and SiC, ten of this method's conduction edges were within about 0.8 eV, as often high as low. MgO's was about 3 eV too low, and that of an oxide of Al and Ti 1.5 eV too high. So a change in the barrier for electrons between insulators was no better than predicting none.", "caveats": ["By our own rule, a cell is partly crystallised if its cations' strongest Bragg peak is over half a perfect crystal's. Glassy ones have 0.15 to 0.4 of it, and some lie between.", "The hybrid's gaps of these glasses can miss those of real films by about 2 eV either way. Silica's is 9.9 eV against a measured 8.9 (Afanas'ev and Stesmans, 2000), and MgO's barriers on GaN are 2.3 eV for holes and 0.1 for electrons, against a measured 1.2 and 2.8 (Supardan and colleagues, 2019)."], "quench_ps": 13.8, "partly_crystallised": false, "strongest_bragg_peak_of_the_cations": 0.216, "barriers_ev": {"electrons": 1.364, "holes": 1.641}, "r2scan_gap_at_one_k_point_ev": 1.623, "largest_force_left_ev_angstrom": 0.086, "structure_from_learned_potential": {"lattice_angstrom": [[9.567, 5.524, 0.0], [-9.567, 5.524, 0.0], [0.0, 0.0, 48.133]], "sites_fractional": [["Ga", 0.0028, 0.4987, 0.5823], ["Ga", 0.1692, 0.8321, 0.5818], ["Ga", 0.996, 0.9972, 0.5827], ["Ga", 0.1708, 0.3314, 0.5829], ["Ga", 0.3323, 0.6675, 0.5844], ["Ga", 0.3357, 0.1617, 0.5872], ["Ga", 0.5052, 0.5027, 0.5834], ["Ga", 0.6683, 0.846, 0.5853], ["Ga", 0.4959, 0.0053, 0.5814], ["Ga", 0.6664, 0.3299, 0.5822], ["Ga", 0.8352, 0.6702, 0.5818], ["Ga", 0.8393, 0.1704, 0.5812], ["N", 0.1671, 0.6652, 0.5689], ["N", 0.3276, 1.0, 0.5679], ["N", 0.1663, 0.1632, 0.5708], ["N", 0.3377, 0.5009, 0.5704], ["N", 0.4967, 0.8356, 0.5706], ["N", 0.4991, 0.3315, 0.5706], ["N", 0.6694, 0.6756, 0.5708], ["N", 0.8333, 0.0013, 0.5685], ["N", 0.6701, 0.1682, 0.5687], ["N", 0.8336, 0.5007, 0.5704], ["N", 0.0011, 0.8324, 0.5696], ["N", 0.0073, 0.3349, 0.5686], ["Ga", 0.1674, 0.6667, 0.529], ["Ga", 0.3324, 0.0008, 0.5286], ["Ga", 0.167, 0.1659, 0.53], ["Ga", 0.3337, 0.5001, 0.5296], ["Ga", 0.4995, 0.8334, 0.5297], ["Ga", 0.4985, 0.3319, 0.5298], ["Ga", 0.6666, 0.6684, 0.5297], ["Ga", 0.8329, 0.9996, 0.5288], ["Ga", 0.6671, 0.1668, 0.5286], ["Ga", 0.8335, 0.4998, 0.5292], ["Ga", 0.0007, 0.8334, 0.5289], ["Ga", 0.0013, 0.3334, 0.5287], ["N", 0.0, 0.5, 0.5157], ["N", 0.1667, 0.8333, 0.5157], ["N", 0.0, 0.0, 0.5157], ["N", 0.1667, 0.3333, 0.5157], ["N", 0.3333, 0.6667, 0.5157], ["N", 0.3333, 0.1667, 0.5157], ["N", 0.5, 0.5, 0.5157], ["N", 0.6667, 0.8333, 0.5157], ["N", 0.5, 0.0, 0.5157], ["N", 0.6667, 0.3333, 0.5157], ["N", 0.8333, 0.6667, 0.5157], ["N", 0.8333, 0.1667, 0.5157], ["Ga", 0.0, 0.5, 0.475], ["Ga", 0.1667, 0.8333, 0.475], ["Ga", 0.0, 0.0, 0.475], ["Ga", 0.1667, 0.3333, 0.475], ["Ga", 0.3333, 0.6667, 0.475], ["Ga", 0.3333, 0.1667, 0.475], ["Ga", 0.5, 0.5, 0.475], ["Ga", 0.6667, 0.8333, 0.475], ["Ga", 0.5, 0.0, 0.475], ["Ga", 0.6667, 0.3333, 0.475], ["Ga", 0.8333, 0.6667, 0.475], ["Ga", 0.8333, 0.1667, 0.475], ["N", 0.1667, 0.6667, 0.4617], ["N", 0.3333, 1.0, 0.4617], ["N", 0.1667, 0.1667, 0.4617], ["N", 0.3333, 0.5, 0.4617], ["N", 0.5, 0.8333, 0.4617], ["N", 0.5, 0.3333, 0.4617], ["N", 0.6667, 0.6667, 0.4617], ["N", 0.8333, 1.0, 0.4617], ["N", 0.6667, 0.1667, 0.4617], ["N", 0.8333, 0.5, 0.4617], ["N", 0.0, 0.8333, 0.4617], ["N", 1.0, 0.3333, 0.4617], ["Ga", 0.1667, 0.6667, 0.421], ["Ga", 0.3333, 1.0, 0.421], ["Ga", 0.1667, 0.1667, 0.421], ["Ga", 0.3333, 0.5, 0.421], ["Ga", 0.5, 0.8333, 0.421], ["Ga", 0.5, 0.3333, 0.421], ["Ga", 0.6667, 0.6667, 0.421], ["Ga", 0.8333, 1.0, 0.421], ["Ga", 0.6667, 0.1667, 0.421], ["Ga", 0.8333, 0.5, 0.421], ["Ga", 0.0, 0.8333, 0.421], ["Ga", 1.0, 0.3333, 0.421], ["N", 0.0, 0.5, 0.4077], ["N", 0.1667, 0.8333, 0.4077], ["N", 0.0, 0.0, 0.4077], ["N", 0.1667, 0.3333, 0.4077], ["N", 0.3333, 0.6667, 0.4077], ["N", 0.3333, 0.1667, 0.4077], ["N", 0.5, 0.5, 0.4077], ["N", 0.6667, 0.8333, 0.4077], ["N", 0.5, 0.0, 0.4077], ["N", 0.6667, 0.3333, 0.4077], ["N", 0.8333, 0.6667, 0.4077], ["N", 0.8333, 0.1667, 0.4077], ["Ga", 0.0, 0.5, 0.3671], ["Ga", 0.1667, 0.8333, 0.3671], ["Ga", 0.0, 0.0, 0.3671], ["Ga", 0.1667, 0.3333, 0.3671], ["Ga", 0.3333, 0.6667, 0.3671], ["Ga", 0.3333, 0.1667, 0.3671], ["Ga", 0.5, 0.5, 0.3671], ["Ga", 0.6667, 0.8333, 0.3671], ["Ga", 0.5, 0.0, 0.3671], ["Ga", 0.6667, 0.3333, 0.3671], ["Ga", 0.8333, 0.6667, 0.3671], ["Ga", 0.8333, 0.1667, 0.3671], ["N", 0.1667, 0.6667, 0.3538], ["N", 0.3333, 1.0, 0.3538], ["N", 0.1667, 0.1667, 0.3538], ["N", 0.3333, 0.5, 0.3538], ["N", 0.5, 0.8333, 0.3538], ["N", 0.5, 0.3333, 0.3538], ["N", 0.6667, 0.6667, 0.3538], ["N", 0.8333, 1.0, 0.3538], ["N", 0.6667, 0.1667, 0.3538], ["N", 0.8333, 0.5, 0.3538], ["N", 0.0, 0.8333, 0.3538], ["N", 1.0, 0.3333, 0.3538], ["H", 0.3333, 1.0, 0.3326], ["H", 0.1667, 0.1667, 0.3326], ["H", 0.3333, 0.5, 0.3326], ["H", 0.5, 0.8333, 0.3326], ["H", 0.6667, 0.6667, 0.3326], ["H", 0.6667, 0.1667, 0.3326], ["H", 0.8333, 0.5, 0.3326], ["H", 0.0, 0.8333, 0.3326], ["H", 1.0, 0.3333, 0.3326], ["Ga", 0.0026, 0.4983, 0.9996], ["Ga", 0.1656, 0.8332, 0.9999], ["Ga", 0.0093, 0.0052, 0.9996], ["Ga", 0.1625, 0.3302, 0.9993], ["Ga", 0.3349, 0.6682, 0.9988], ["Ga", 0.3368, 0.1687, 0.007], ["Ga", 0.5047, 0.5061, 0.0004], ["Ga", 0.6746, 0.8383, 0.0014], ["Ga", 0.5055, 0.0037, 0.9993], ["Ga", 0.6692, 0.3328, 0.0002], ["Ga", 0.8381, 0.668, 0.0004], ["Ga", 0.8325, 0.1672, 0.0012], ["N", 0.1678, 0.6683, 0.0131], ["N", 0.3323, 0.9989, 0.0137], ["N", 0.1713, 0.1704, 0.0147], ["N", 0.3322, 0.4995, 0.0118], ["N", 0.5048, 0.8345, 0.0126], ["N", 0.5025, 0.3381, 0.0137], ["N", 0.6738, 0.671, 0.0139], ["N", 0.8424, 0.0032, 0.0136], ["N", 0.6649, 0.1672, 0.0149], ["N", 0.835, 0.5015, 0.0128], ["N", 0.002, 0.8345, 0.0129], ["N", 0.9989, 0.3325, 0.0141], ["Ga", 0.1668, 0.6665, 0.0536], ["Ga", 0.3333, 0.9982, 0.0546], ["Ga", 0.1657, 0.1673, 0.0549], ["Ga", 0.3325, 0.4996, 0.0531], ["Ga", 0.5003, 0.8332, 0.0535], ["Ga", 0.502, 0.3355, 0.0547], ["Ga", 0.6681, 0.6675, 0.0543], ["Ga", 0.8348, 0.0007, 0.054], ["Ga", 0.6662, 0.1664, 0.0544], ["Ga", 0.8338, 0.5001, 0.0536], ["Ga", 0.0004, 0.8336, 0.0538], ["Ga", 0.9996, 0.3333, 0.0541], ["N", 0.0, 0.5, 0.0673], ["N", 0.1667, 0.8333, 0.0673], ["N", 0.0, 0.0, 0.0673], ["N", 0.1667, 0.3333, 0.0673], ["N", 0.3333, 0.6667, 0.0673], ["N", 0.3333, 0.1667, 0.0673], ["N", 0.5, 0.5, 0.0673], ["N", 0.6667, 0.8333, 0.0673], ["N", 0.5, 0.0, 0.0673], ["N", 0.6667, 0.3333, 0.0673], ["N", 0.8333, 0.6667, 0.0673], ["N", 0.8333, 0.1667, 0.0673], ["Ga", 0.0, 0.5, 0.1079], ["Ga", 0.1667, 0.8333, 0.1079], ["Ga", 0.0, 0.0, 0.1079], ["Ga", 0.1667, 0.3333, 0.1079], ["Ga", 0.3333, 0.6667, 0.1079], ["Ga", 0.3333, 0.1667, 0.1079], ["Ga", 0.5, 0.5, 0.1079], ["Ga", 0.6667, 0.8333, 0.1079], ["Ga", 0.5, 0.0, 0.1079], ["Ga", 0.6667, 0.3333, 0.1079], ["Ga", 0.8333, 0.6667, 0.1079], ["Ga", 0.8333, 0.1667, 0.1079], ["N", 0.1667, 0.6667, 0.1212], ["N", 0.3333, 1.0, 0.1212], ["N", 0.1667, 0.1667, 0.1212], ["N", 0.3333, 0.5, 0.1212], ["N", 0.5, 0.8333, 0.1212], ["N", 0.5, 0.3333, 0.1212], ["N", 0.6667, 0.6667, 0.1212], ["N", 0.8333, 1.0, 0.1212], ["N", 0.6667, 0.1667, 0.1212], ["N", 0.8333, 0.5, 0.1212], ["N", 0.0, 0.8333, 0.1212], ["N", 1.0, 0.3333, 0.1212], ["Ga", 0.1667, 0.6667, 0.1619], ["Ga", 0.3333, 1.0, 0.1619], ["Ga", 0.1667, 0.1667, 0.1619], ["Ga", 0.3333, 0.5, 0.1619], ["Ga", 0.5, 0.8333, 0.1619], ["Ga", 0.5, 0.3333, 0.1619], ["Ga", 0.6667, 0.6667, 0.1619], ["Ga", 0.8333, 1.0, 0.1619], ["Ga", 0.6667, 0.1667, 0.1619], ["Ga", 0.8333, 0.5, 0.1619], ["Ga", 0.0, 0.8333, 0.1619], ["Ga", 1.0, 0.3333, 0.1619], ["N", 0.0, 0.5, 0.1752], ["N", 0.1667, 0.8333, 0.1752], ["N", 0.0, 0.0, 0.1752], ["N", 0.1667, 0.3333, 0.1752], ["N", 0.3333, 0.6667, 0.1752], ["N", 0.3333, 0.1667, 0.1752], ["N", 0.5, 0.5, 0.1752], ["N", 0.6667, 0.8333, 0.1752], ["N", 0.5, 0.0, 0.1752], ["N", 0.6667, 0.3333, 0.1752], ["N", 0.8333, 0.6667, 0.1752], ["N", 0.8333, 0.1667, 0.1752], ["Ga", 0.0, 0.5, 0.2158], ["Ga", 0.1667, 0.8333, 0.2158], ["Ga", 0.0, 0.0, 0.2158], ["Ga", 0.1667, 0.3333, 0.2158], ["Ga", 0.3333, 0.6667, 0.2158], ["Ga", 0.3333, 0.1667, 0.2158], ["Ga", 0.5, 0.5, 0.2158], ["Ga", 0.6667, 0.8333, 0.2158], ["Ga", 0.5, 0.0, 0.2158], ["Ga", 0.6667, 0.3333, 0.2158], ["Ga", 0.8333, 0.6667, 0.2158], ["Ga", 0.8333, 0.1667, 0.2158], ["N", 0.1667, 0.6667, 0.2291], ["N", 0.3333, 1.0, 0.2291], ["N", 0.1667, 0.1667, 0.2291], ["N", 0.3333, 0.5, 0.2291], ["N", 0.5, 0.8333, 0.2291], ["N", 0.5, 0.3333, 0.2291], ["N", 0.6667, 0.6667, 0.2291], ["N", 0.8333, 1.0, 0.2291], ["N", 0.6667, 0.1667, 0.2291], ["N", 0.8333, 0.5, 0.2291], ["N", 0.0, 0.8333, 0.2291], ["N", 1.0, 0.3333, 0.2291], ["H", 0.3333, 1.0, 0.2503], ["H", 0.1667, 0.1667, 0.2503], ["H", 0.3333, 0.5, 0.2503], ["H", 0.5, 0.8333, 0.2503], ["H", 0.6667, 0.6667, 0.2503], ["H", 0.6667, 0.1667, 0.2503], ["H", 0.8333, 0.5, 0.2503], ["H", 0.0, 0.8333, 0.2503], ["H", 1.0, 0.3333, 0.2503], ["O", 0.8132, 0.4288, 0.8077], ["Ge", 0.5251, 0.3683, 0.688], ["O", 0.0558, 0.6533, 0.6624], ["O", 0.9072, 0.0712, 0.9244], ["O", 0.2311, 0.2432, 0.731], ["O", 0.8146, 0.3318, 0.9173], ["O", 0.3114, 0.0124, 0.8599], ["Ge", 0.0908, 0.1755, 0.7071], ["Ge", 0.7508, 0.0017, 0.9416], ["O", 0.627, 0.2995, 0.9644], ["Ge", 0.762, 0.5347, 0.7906], ["O", 0.5224, 0.1565, 0.9142], ["Ge", 0.0734, 0.1457, 0.9407], ["O", 0.8487, 0.1854, 0.6186], ["Zn", 0.1271, 0.247, 0.8274], ["O", 0.8649, 0.2006, 0.808], ["Zn", 0.9571, 0.8975, 0.8738], ["O", 0.5628, 0.2992, 0.7754], ["Ge", 0.2205, 0.5985, 0.7786], ["Ge", 0.6344, 0.9967, 0.73], ["Ge", 0.6815, 0.6754, 0.9464], ["O", 0.2307, 0.5003, 0.7511], ["O", 0.3125, 0.6444, 0.6222], ["Ge", 0.0052, 0.7601, 0.9335], ["O", 0.4537, 0.9133, 0.7266], ["Ge", 0.8882, 0.8409, 0.7766], ["O", 0.2881, 0.1768, 0.6237], ["O", 0.6863, 0.4902, 0.6712], ["O", 0.3171, 0.6781, 0.961], ["O", 0.1565, 0.8866, 0.8134], ["O", 0.0889, 0.4893, 0.8021], ["O", 0.8476, 0.6905, 0.9585], ["Ge", 0.2416, 0.3484, 0.7597], ["O", 0.6503, 0.9184, 0.8173], ["O", 0.4284, 0.4312, 0.7648], ["O", 0.0084, 0.6243, 0.9161], ["Ge", 0.8806, 0.3043, 0.7236], ["O", 0.5595, 0.0118, 0.8697], ["Ge", 0.7445, 0.0444, 0.6393], ["O", 0.9302, 0.9529, 0.6187], ["O", 0.5322, 0.2785, 0.7185], ["O", 0.6319, 0.0907, 0.657], ["O", 0.0215, 0.2775, 0.7194], ["O", 0.5387, 0.5486, 0.9637], ["O", 0.4717, 0.0954, 0.612], ["O", 0.1906, 0.7319, 0.7696], ["O", 0.6778, 0.8784, 0.715], ["O", 0.1056, 0.2813, 0.9638], ["Ge", 0.4407, 0.9893, 0.8437], ["Ge", 0.5496, 0.5144, 0.8978], ["Ge", 0.2084, 0.0338, 0.8344], ["O", 0.5125, 0.6644, 0.844], ["O", 0.7822, 0.7852, 0.6702], ["O", 0.8337, 0.6639, 0.6236], ["Ge", 0.171, 0.8291, 0.6535], ["O", 0.6489, 0.8857, 0.6218], ["Ge", 0.32, 0.8238, 0.9473], ["O", 0.9132, 0.4457, 0.7026], ["O", 0.1806, 0.2125, 0.9119], ["O", 0.6789, 0.3517, 0.6227], ["O", 0.8985, 0.7073, 0.7952], ["O", 0.1705, 0.3553, 0.8595], ["O", 0.1511, 0.8118, 0.959], ["O", 0.3235, 0.1839, 0.8149], ["O", 0.3818, 0.482, 0.903], ["Ge", 0.4372, 0.1561, 0.7927], ["O", 0.0115, 0.4797, 0.6196], ["O", 0.2, 0.8461, 0.6187], ["Ge", 0.8155, 0.9265, 0.692], ["O", 0.4702, 0.2182, 0.6659], ["O", 0.6014, 0.4957, 0.8651], ["O", 0.1873, 0.3538, 0.6239], ["O", 0.4438, 0.9752, 0.9637], ["Ge", 0.2623, 0.2765, 0.6474], ["O", 0.3927, 0.4019, 0.6703], ["Ge", 0.2043, 0.3654, 0.894], ["O", 0.6243, 0.4454, 0.9205], ["Ge", 0.5095, 0.0001, 0.904], ["O", 0.6844, 0.0391, 0.7648], ["O", 0.7222, 0.1612, 0.7144], ["O", 0.0023, 0.8771, 0.9113], ["Zn", 0.4508, 0.582, 0.6926], ["O", 0.7496, 0.1076, 0.9674], ["O", 0.1368, 0.1794, 0.6726], ["Ge", 0.6541, 0.3089, 0.9291], ["O", 0.111, 0.4316, 0.9129], ["O", 0.9771, 0.4735, 0.963], ["O", 0.6115, 0.939, 0.9197], ["O", 0.8142, 0.7774, 0.8502], ["O", 0.7161, 0.5353, 0.7555], ["O", 0.0482, 0.8953, 0.7586], ["Ge", 0.1621, 0.5003, 0.6344], ["O", 0.6296, 0.5529, 0.8091], ["Ge", 0.9149, 0.3634, 0.7928], ["Ge", 0.6578, 0.6378, 0.8421], ["O", 0.0654, 0.0151, 0.9632], ["O", 0.3661, 0.8141, 0.8332], ["O", 0.8449, 0.0577, 0.6686], ["O", 0.3386, 0.8614, 0.912], ["O", 0.5388, 0.5099, 0.6213], ["O", 0.717, 0.7909, 0.7674], ["O", 0.3172, 0.9053, 0.6751], ["O", 0.1474, 0.274, 0.7888], ["Ge", 0.9849, 0.4604, 0.9273], ["O", 0.9183, 0.9973, 0.7935], ["O", 0.1954, 0.6767, 0.7126], ["O", 0.3363, 0.0254, 0.7688], ["O", 0.6586, 0.6892, 0.9115], ["O", 0.4012, 0.6663, 0.7911], ["O", 0.533, 0.4997, 0.714], ["Ge", 0.3577, 0.8067, 0.6983], ["O", 0.5243, 0.103, 0.8162], ["O", 0.8884, 0.3654, 0.7573], ["O", 0.964, 0.0007, 0.7135], ["O", 0.1499, 0.4699, 0.6705], ["O", 0.4365, 0.7286, 0.6813], ["O", 0.0611, 0.8953, 0.6619], ["Ge", 0.9068, 0.8318, 0.6434], ["Ge", 0.1756, 0.8781, 0.7771], ["Ge", 0.0766, 0.5579, 0.6886], ["O", 0.0812, 0.058, 0.8496], ["Ge", 0.7768, 0.028, 0.7931], ["O", 0.7111, 0.8413, 0.9617], ["Ge", 0.5599, 0.1805, 0.6416], ["Ge", 0.5496, 0.3953, 0.7448], ["Zn", 0.5535, 0.6245, 0.7745], ["Ge", 0.4865, 0.77, 0.8211], ["Ge", 0.679, 0.5062, 0.6359]]}, "structure_after_r2scan": {"lattice_angstrom": [[9.567, 5.524, 0.0], [-9.567, 5.524, 0.0], [0.0, 0.0, 48.133]], "sites_fractional": [["Ga", 0.0027, 0.4981, 0.5823], ["Ga", 0.1701, 0.833, 0.5815], ["Ga", 0.9952, 0.9939, 0.5832], ["Ga", 0.1693, 0.3321, 0.5834], ["Ga", 0.3325, 0.6664, 0.5841], ["Ga", 0.3322, 0.1641, 0.5855], ["Ga", 0.5053, 0.5019, 0.5832], ["Ga", 0.668, 0.8445, 0.5852], ["Ga", 0.4969, 0.004, 0.5818], ["Ga", 0.6661, 0.3292, 0.5817], ["Ga", 0.836, 0.6694, 0.5818], ["Ga", 0.8405, 0.1693, 0.5813], ["N", 0.1674, 0.6657, 0.569], ["N", 0.3296, 0.0018, 0.5682], ["N", 0.1633, 0.163, 0.5708], ["N", 0.3374, 0.5002, 0.5705], ["N", 0.4969, 0.8348, 0.5705], ["N", 0.4995, 0.3311, 0.5701], ["N", 0.6699, 0.6747, 0.5708], ["N", 0.8339, 0.9995, 0.5687], ["N", 0.6704, 0.1671, 0.5691], ["N", 0.8334, 0.4998, 0.5703], ["N", 0.001, 0.8314, 0.5692], ["N", 0.0068, 0.3346, 0.5684], ["Ga", 0.1672, 0.6667, 0.529], ["Ga", 0.3326, 0.0009, 0.5286], ["Ga", 0.1661, 0.1661, 0.5299], ["Ga", 0.3337, 0.5001, 0.5296], ["Ga", 0.4995, 0.8333, 0.5297], ["Ga", 0.4989, 0.3323, 0.5295], ["Ga", 0.667, 0.6687, 0.5297], ["Ga", 0.8332, 0.9994, 0.529], ["Ga", 0.6672, 0.1666, 0.5288], ["Ga", 0.8337, 0.5001, 0.5292], ["Ga", 0.0004, 0.8336, 0.5289], ["Ga", 0.0014, 0.3334, 0.5286], ["N", 0.0, 0.5, 0.5157], ["N", 0.1667, 0.8333, 0.5157], ["N", 0.0, 0.0, 0.5157], ["N", 0.1667, 0.3333, 0.5157], ["N", 0.3333, 0.6667, 0.5157], ["N", 0.3333, 0.1667, 0.5157], ["N", 0.5, 0.5, 0.5157], ["N", 0.6667, 0.8333, 0.5157], ["N", 0.5, 0.0, 0.5157], ["N", 0.6667, 0.3333, 0.5157], ["N", 0.8333, 0.6667, 0.5157], ["N", 0.8333, 0.1667, 0.5157], ["Ga", 0.0, 0.5, 0.475], ["Ga", 0.1667, 0.8333, 0.475], ["Ga", 0.0, 0.0, 0.475], ["Ga", 0.1667, 0.3333, 0.475], ["Ga", 0.3333, 0.6667, 0.475], ["Ga", 0.3333, 0.1667, 0.475], ["Ga", 0.5, 0.5, 0.475], ["Ga", 0.6667, 0.8333, 0.475], ["Ga", 0.5, 0.0, 0.475], ["Ga", 0.6667, 0.3333, 0.475], ["Ga", 0.8333, 0.6667, 0.475], ["Ga", 0.8333, 0.1667, 0.475], ["N", 0.1667, 0.6667, 0.4617], ["N", 0.3333, 1.0, 0.4617], ["N", 0.1667, 0.1667, 0.4617], ["N", 0.3333, 0.5, 0.4617], ["N", 0.5, 0.8333, 0.4617], ["N", 0.5, 0.3333, 0.4617], ["N", 0.6667, 0.6667, 0.4617], ["N", 0.8333, 1.0, 0.4617], ["N", 0.6667, 0.1667, 0.4617], ["N", 0.8333, 0.5, 0.4617], ["N", 0.0, 0.8333, 0.4617], ["N", 1.0, 0.3333, 0.4617], ["Ga", 0.1667, 0.6667, 0.421], ["Ga", 0.3333, 1.0, 0.421], ["Ga", 0.1667, 0.1667, 0.421], ["Ga", 0.3333, 0.5, 0.421], ["Ga", 0.5, 0.8333, 0.421], ["Ga", 0.5, 0.3333, 0.421], ["Ga", 0.6667, 0.6667, 0.421], ["Ga", 0.8333, 1.0, 0.421], ["Ga", 0.6667, 0.1667, 0.421], ["Ga", 0.8333, 0.5, 0.421], ["Ga", 0.0, 0.8333, 0.421], ["Ga", 1.0, 0.3333, 0.421], ["N", 0.0, 0.5, 0.4077], ["N", 0.1667, 0.8333, 0.4077], ["N", 0.0, 0.0, 0.4077], ["N", 0.1667, 0.3333, 0.4077], ["N", 0.3333, 0.6667, 0.4077], ["N", 0.3333, 0.1667, 0.4077], ["N", 0.5, 0.5, 0.4077], ["N", 0.6667, 0.8333, 0.4077], ["N", 0.5, 0.0, 0.4077], ["N", 0.6667, 0.3333, 0.4077], ["N", 0.8333, 0.6667, 0.4077], ["N", 0.8333, 0.1667, 0.4077], ["Ga", 0.0, 0.5, 0.3671], ["Ga", 0.1667, 0.8333, 0.3671], ["Ga", 0.0, 0.0, 0.3671], ["Ga", 0.1667, 0.3333, 0.3671], ["Ga", 0.3333, 0.6667, 0.3671], ["Ga", 0.3333, 0.1667, 0.3671], ["Ga", 0.5, 0.5, 0.3671], ["Ga", 0.6667, 0.8333, 0.3671], ["Ga", 0.5, 0.0, 0.3671], ["Ga", 0.6667, 0.3333, 0.3671], ["Ga", 0.8333, 0.6667, 0.3671], ["Ga", 0.8333, 0.1667, 0.3671], ["N", 0.1667, 0.6667, 0.3538], ["N", 0.3333, 1.0, 0.3538], ["N", 0.1667, 0.1667, 0.3538], ["N", 0.3333, 0.5, 0.3538], ["N", 0.5, 0.8333, 0.3538], ["N", 0.5, 0.3333, 0.3538], ["N", 0.6667, 0.6667, 0.3538], ["N", 0.8333, 1.0, 0.3538], ["N", 0.6667, 0.1667, 0.3538], ["N", 0.8333, 0.5, 0.3538], ["N", 0.0, 0.8333, 0.3538], ["N", 1.0, 0.3333, 0.3538], ["H", 0.3333, 1.0, 0.3326], ["H", 0.1667, 0.1667, 0.3326], ["H", 0.3333, 0.5, 0.3326], ["H", 0.5, 0.8333, 0.3326], ["H", 0.6667, 0.6667, 0.3326], ["H", 0.6667, 0.1667, 0.3326], ["H", 0.8333, 0.5, 0.3326], ["H", 0.0, 0.8333, 0.3326], ["H", 1.0, 0.3333, 0.3326], ["Ga", 0.9993, 0.4961, 0.9993], ["Ga", 0.1636, 0.8318, 0.9996], ["Ga", 0.007, 0.0027, 0.9994], ["Ga", 0.158, 0.3268, 0.9989], ["Ga", 0.3319, 0.6656, 0.9985], ["Ga", 0.3365, 0.168, 0.0061], ["Ga", 0.5007, 0.5039, 0.0008], ["Ga", 0.6721, 0.837, 0.0012], ["Ga", 0.5047, 0.0029, 0.998], ["Ga", 0.6658, 0.3304, 0.0001], ["Ga", 0.835, 0.6663, 0.0004], ["Ga", 0.8297, 0.1655, 0.0007], ["N", 0.165, 0.6664, 0.0128], ["N", 0.3311, 0.9978, 0.0133], ["N", 0.1699, 0.1684, 0.0142], ["N", 0.3279, 0.4968, 0.0119], ["N", 0.5021, 0.8327, 0.0123], ["N", 0.501, 0.3377, 0.014], ["N", 0.6714, 0.6698, 0.0138], ["N", 0.8404, 0.0018, 0.0133], ["N", 0.663, 0.1656, 0.0148], ["N", 0.8321, 0.4997, 0.0126], ["N", 1.0, 0.8324, 0.0128], ["N", 0.9961, 0.3309, 0.014], ["Ga", 0.1663, 0.6662, 0.0534], ["Ga", 0.3333, 0.9983, 0.0543], ["Ga", 0.1659, 0.1673, 0.0546], ["Ga", 0.3317, 0.4994, 0.0531], ["Ga", 0.5, 0.8333, 0.0533], ["Ga", 0.5016, 0.3351, 0.0547], ["Ga", 0.6679, 0.6676, 0.0542], ["Ga", 0.8346, 0.0007, 0.0539], ["Ga", 0.6659, 0.1661, 0.0543], ["Ga", 0.8334, 0.4998, 0.0536], ["Ga", 0.0001, 0.8333, 0.0538], ["Ga", 0.9992, 0.333, 0.054], ["N", 0.0, 0.5, 0.0673], ["N", 0.1667, 0.8333, 0.0673], ["N", 0.0, 0.0, 0.0673], ["N", 0.1667, 0.3333, 0.0673], ["N", 0.3333, 0.6667, 0.0673], ["N", 0.3333, 0.1667, 0.0673], ["N", 0.5, 0.5, 0.0673], ["N", 0.6667, 0.8333, 0.0673], ["N", 0.5, 0.0, 0.0673], ["N", 0.6667, 0.3333, 0.0673], ["N", 0.8333, 0.6667, 0.0673], ["N", 0.8333, 0.1667, 0.0673], ["Ga", 0.0, 0.5, 0.1079], ["Ga", 0.1667, 0.8333, 0.1079], ["Ga", 0.0, 0.0, 0.1079], ["Ga", 0.1667, 0.3333, 0.1079], ["Ga", 0.3333, 0.6667, 0.1079], ["Ga", 0.3333, 0.1667, 0.1079], ["Ga", 0.5, 0.5, 0.1079], ["Ga", 0.6667, 0.8333, 0.1079], ["Ga", 0.5, 0.0, 0.1079], ["Ga", 0.6667, 0.3333, 0.1079], ["Ga", 0.8333, 0.6667, 0.1079], ["Ga", 0.8333, 0.1667, 0.1079], ["N", 0.1667, 0.6667, 0.1212], ["N", 0.3333, 1.0, 0.1212], ["N", 0.1667, 0.1667, 0.1212], ["N", 0.3333, 0.5, 0.1212], ["N", 0.5, 0.8333, 0.1212], ["N", 0.5, 0.3333, 0.1212], ["N", 0.6667, 0.6667, 0.1212], ["N", 0.8333, 1.0, 0.1212], ["N", 0.6667, 0.1667, 0.1212], ["N", 0.8333, 0.5, 0.1212], ["N", 0.0, 0.8333, 0.1212], ["N", 1.0, 0.3333, 0.1212], ["Ga", 0.1667, 0.6667, 0.1619], ["Ga", 0.3333, 1.0, 0.1619], ["Ga", 0.1667, 0.1667, 0.1619], ["Ga", 0.3333, 0.5, 0.1619], ["Ga", 0.5, 0.8333, 0.1619], ["Ga", 0.5, 0.3333, 0.1619], ["Ga", 0.6667, 0.6667, 0.1619], ["Ga", 0.8333, 1.0, 0.1619], ["Ga", 0.6667, 0.1667, 0.1619], ["Ga", 0.8333, 0.5, 0.1619], ["Ga", 0.0, 0.8333, 0.1619], ["Ga", 1.0, 0.3333, 0.1619], ["N", 0.0, 0.5, 0.1752], ["N", 0.1667, 0.8333, 0.1752], ["N", 0.0, 0.0, 0.1752], ["N", 0.1667, 0.3333, 0.1752], ["N", 0.3333, 0.6667, 0.1752], ["N", 0.3333, 0.1667, 0.1752], ["N", 0.5, 0.5, 0.1752], ["N", 0.6667, 0.8333, 0.1752], ["N", 0.5, 0.0, 0.1752], ["N", 0.6667, 0.3333, 0.1752], ["N", 0.8333, 0.6667, 0.1752], ["N", 0.8333, 0.1667, 0.1752], ["Ga", 0.0, 0.5, 0.2158], ["Ga", 0.1667, 0.8333, 0.2158], ["Ga", 0.0, 0.0, 0.2158], ["Ga", 0.1667, 0.3333, 0.2158], ["Ga", 0.3333, 0.6667, 0.2158], ["Ga", 0.3333, 0.1667, 0.2158], ["Ga", 0.5, 0.5, 0.2158], ["Ga", 0.6667, 0.8333, 0.2158], ["Ga", 0.5, 0.0, 0.2158], ["Ga", 0.6667, 0.3333, 0.2158], ["Ga", 0.8333, 0.6667, 0.2158], ["Ga", 0.8333, 0.1667, 0.2158], ["N", 0.1667, 0.6667, 0.2291], ["N", 0.3333, 1.0, 0.2291], ["N", 0.1667, 0.1667, 0.2291], ["N", 0.3333, 0.5, 0.2291], ["N", 0.5, 0.8333, 0.2291], ["N", 0.5, 0.3333, 0.2291], ["N", 0.6667, 0.6667, 0.2291], ["N", 0.8333, 1.0, 0.2291], ["N", 0.6667, 0.1667, 0.2291], ["N", 0.8333, 0.5, 0.2291], ["N", 0.0, 0.8333, 0.2291], ["N", 1.0, 0.3333, 0.2291], ["H", 0.3333, 1.0, 0.2503], ["H", 0.1667, 0.1667, 0.2503], ["H", 0.3333, 0.5, 0.2503], ["H", 0.5, 0.8333, 0.2503], ["H", 0.6667, 0.6667, 0.2503], ["H", 0.6667, 0.1667, 0.2503], ["H", 0.8333, 0.5, 0.2503], ["H", 0.0, 0.8333, 0.2503], ["H", 1.0, 0.3333, 0.2503], ["O", 0.7963, 0.3935, 0.8081], ["Ge", 0.5256, 0.3617, 0.688], ["O", 0.0975, 0.6441, 0.6603], ["O", 0.8942, 0.0636, 0.9243], ["O", 0.236, 0.2359, 0.7301], ["O", 0.7949, 0.316, 0.9183], ["O", 0.2968, 0.9978, 0.8597], ["Ge", 0.099, 0.169, 0.7055], ["Ge", 0.7377, 0.9926, 0.9415], ["O", 0.6024, 0.275, 0.9656], ["Ge", 0.7447, 0.5027, 0.7924], ["O", 0.5047, 0.1431, 0.9139], ["Ge", 0.0601, 0.1356, 0.9407], ["O", 0.8636, 0.1788, 0.6184], ["Zn", 0.093, 0.2236, 0.8256], ["O", 0.8734, 0.1822, 0.8098], ["Zn", 0.9408, 0.8761, 0.8735], ["O", 0.547, 0.2786, 0.7751], ["Ge", 0.2126, 0.5831, 0.7801], ["Ge", 0.6514, 0.9987, 0.7306], ["Ge", 0.6708, 0.6668, 0.9466], ["O", 0.2235, 0.4891, 0.7519], ["O", 0.3091, 0.6514, 0.6219], ["Ge", 0.9917, 0.7448, 0.9336], ["O", 0.4725, 0.9239, 0.7252], ["Ge", 0.8729, 0.8098, 0.7805], ["O", 0.3047, 0.1921, 0.6222], ["O", 0.6871, 0.4821, 0.6711], ["O", 0.3068, 0.6652, 0.9607], ["O", 0.1424, 0.8707, 0.8136], ["O", 0.0846, 0.4726, 0.8042], ["O", 0.8359, 0.6782, 0.9586], ["Ge", 0.2332, 0.3347, 0.7589], ["O", 0.6369, 0.9092, 0.8182], ["O", 0.4195, 0.418, 0.7646], ["O", 0.9941, 0.6086, 0.916], ["Ge", 0.8956, 0.3046, 0.7245], ["O", 0.5469, 0.0033, 0.8696], ["Ge", 0.7534, 0.0434, 0.6398], ["O", 0.9416, 0.9455, 0.6198], ["O", 0.532, 0.2704, 0.7183], ["O", 0.6511, 0.1018, 0.6577], ["O", 0.0314, 0.2722, 0.7184], ["O", 0.5272, 0.5423, 0.964], ["O", 0.4664, 0.069, 0.6147], ["O", 0.1798, 0.7135, 0.7702], ["O", 0.6924, 0.877, 0.7164], ["O", 0.0883, 0.269, 0.9641], ["Ge", 0.4251, 0.9736, 0.8437], ["Ge", 0.5297, 0.496, 0.8992], ["Ge", 0.1922, 0.0184, 0.8345], ["O", 0.5022, 0.6452, 0.8441], ["O", 0.7846, 0.7788, 0.6696], ["O", 0.8346, 0.6547, 0.6236], ["Ge", 0.1818, 0.8257, 0.6534], ["O", 0.6533, 0.8873, 0.6217], ["Ge", 0.3073, 0.8099, 0.947], ["O", 0.9372, 0.4544, 0.7051], ["O", 0.1681, 0.1995, 0.912], ["O", 0.6712, 0.3419, 0.6221], ["O", 0.8817, 0.6745, 0.7984], ["O", 0.1515, 0.3309, 0.8586], ["O", 0.1388, 0.7983, 0.9587], ["O", 0.3054, 0.1663, 0.8143], ["O", 0.3625, 0.4686, 0.9023], ["Ge", 0.4173, 0.1365, 0.792], ["O", 0.0086, 0.4702, 0.6192], ["O", 0.1654, 0.8448, 0.6188], ["Ge", 0.824, 0.9192, 0.692], ["O", 0.4699, 0.2124, 0.6658], ["O", 0.5813, 0.4705, 0.867], ["O", 0.194, 0.3624, 0.6237], ["O", 0.4307, 0.9615, 0.9632], ["Ge", 0.269, 0.2835, 0.6464], ["O", 0.3995, 0.4034, 0.6699], ["Ge", 0.1857, 0.3479, 0.8931], ["O", 0.6032, 0.4278, 0.9224], ["Ge", 0.4947, 0.9879, 0.9038], ["O", 0.7036, 0.038, 0.7653], ["O", 0.7361, 0.1641, 0.7151], ["O", 0.9823, 0.8579, 0.9114], ["Zn", 0.4646, 0.5843, 0.692], ["O", 0.7334, 0.0938, 0.968], ["O", 0.1451, 0.1733, 0.6709], ["Ge", 0.6343, 0.2917, 0.9304], ["O", 0.0866, 0.4098, 0.9115], ["O", 0.9607, 0.4578, 0.9632], ["O", 0.5995, 0.929, 0.9192], ["O", 0.7989, 0.7511, 0.8505], ["O", 0.7074, 0.5181, 0.7574], ["O", 0.0223, 0.8583, 0.7595], ["Ge", 0.162, 0.5077, 0.6357], ["O", 0.6121, 0.52, 0.8111], ["Ge", 0.9124, 0.3436, 0.7944], ["Ge", 0.6419, 0.61, 0.8433], ["O", 0.0536, 0.0047, 0.9627], ["O", 0.3549, 0.7964, 0.8348], ["O", 0.8511, 0.0517, 0.6692], ["O", 0.3248, 0.8467, 0.9117], ["O", 0.5412, 0.5089, 0.6208], ["O", 0.7041, 0.7729, 0.7719], ["O", 0.3363, 0.9085, 0.6725], ["O", 0.1308, 0.2508, 0.7866], ["Ge", 0.9673, 0.4437, 0.9275], ["O", 0.9115, 0.9697, 0.7972], ["O", 0.2211, 0.6864, 0.7127], ["O", 0.3153, 0.0073, 0.7678], ["O", 0.6424, 0.6729, 0.9116], ["O", 0.3935, 0.6547, 0.7922], ["O", 0.5342, 0.4926, 0.7142], ["Ge", 0.38, 0.8158, 0.697], ["O", 0.503, 0.0786, 0.8149], ["O", 0.9003, 0.3576, 0.7588], ["O", 0.9771, 0.994, 0.7121], ["O", 0.162, 0.4609, 0.6712], ["O", 0.4565, 0.7346, 0.6802], ["O", 0.0552, 0.8628, 0.6663], ["Ge", 0.9157, 0.8212, 0.644], ["Ge", 0.1597, 0.8572, 0.7774], ["Ge", 0.1018, 0.557, 0.6906], ["O", 0.0618, 0.0368, 0.8498], ["Ge", 0.7739, 0.0058, 0.7949], ["O", 0.702, 0.8334, 0.9613], ["Ge", 0.5592, 0.1708, 0.6422], ["Ge", 0.5423, 0.3831, 0.7449], ["Zn", 0.54, 0.6042, 0.7773], ["Ge", 0.4776, 0.756, 0.8226], ["Ge", 0.677, 0.4985, 0.6358]]}, "definitions": "The barrier for holes is the channel's valence edge less the insulator's, and that for electrons is the insulator's conduction edge less the channel's. By our own rule, the glass's valence edge passes over one filled level for every 20 anions, which in oxides usually puts it 0.2 to 0.7 eV under the highest, and with nitrogen can put it further. Its conduction edge passes over up to as many empty levels that are spread over fewer than ten atoms.", "run_times": ["r²SCAN and HSE06 on the channel's crystal (4 atoms): 11 s on 16 vCPUs (Intel Xeon).", "melt, quench and vibrations of the glass with PET-MAD, 6 runs (116 atoms): 1,964 to 2,611 s each on 4 vCPUs (AMD EPYC).", "r²SCAN relaxation of the glass in the DFT code, 6 runs (116 atoms): 251 to 923 s each on 16 vCPUs (Intel Xeon).", "levels of the glass in the DFT code, once with HSE06 and twice with dielectric-dependent PBE0, 6 runs (116 atoms): 713 to 1,367 s each on 16 vCPUs (Intel Xeon).", "melt and quench of the insulator on the channel with PET-MAD, 10 runs (296 atoms): 605 to 1,710 s each on 16 vCPUs (AMD EPYC, Intel Xeon).", "r²SCAN relaxation of the stack in the DFT code, 10 runs (386 atoms): 270 to 1,514 s each on 16 vCPUs (Intel Xeon)."]}